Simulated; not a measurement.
{"material": "amorphous As₇Se₇₃S₂₀", "family": "selector and phase-change alloys", "design": {"base": "Se", "second": "S", "second_percent": 20, "third": "As", "third_percent": 7, "fourth": null, "fourth_percent": 0}, "nominal_atomic_percent": {"As": 7.0, "S": 20.0, "Se": 73.0}, "method": "One cell of this glass, which learned potentials quenched from the melt and DFT then relaxed. One cell's values scatter about the glass's. The melts were cooled under a load, which was chosen to bring six trial glasses near their measured densities. So fast a quench leaves more disorder than a real glass has, and the composition may really crystallise or unmix. VASP then calculated the cells in r²SCAN+rVV10 at one k-point, without spin. A cell counts as relaxed if no force is over 0.15 eV/Å. A learned potential proposes how the ions follow a strain or a field, and directions in which it slides are pinned. That can leave one cell's modulus a fifth too high. The moduli are Voigt's averages, an upper bound. Neighbours are counted within 0.4 Å of the sum of their covalent radii but not across four-membered rings, and their means are over the atoms. The mean bond length averages each kind of bond's median. The formation energy is from the elements' crystals and molecules, whose runs had their own cutoff and k-meshes, with no correction. The electrons' responses are plain r²SCAN's. The spectrum is of independent electrons on a finer mesh, with the empty bands raised by HSE06's shift. Tauc's line is fitted where α is 100,000 to 400,000 per cm. The index is at 1550 nm, from that spectrum alone. The index leaves out the defects' absorption, below the Tauc gap or under 0.25 eV in r²SCAN. A nearly gapless cell's index can be a fifth from the others'.", "check_against_measurements": {"summary": "Against measurements on chalcogenide films and glasses, this method's mean error, and its root-mean-square error in a change, were: density 3% low and 4% (32 cases, and 1 with no value); Young's modulus 14% low and 20% (32 cases); index 7% high and 11% (18 cases); dielectric constant κ 4% high and 24% (8 cases, and 2 with no value); Tauc gap 22% low and 29% (27 cases). Over amorphous materials of all sorts, they were 1% high and 2% for 50 bond lengths, and 1% high and 13% for 53 coordination numbers. Between like materials the Tauc gap did no better than predicting no change. There were too few cases to judge dielectric constant κ. No formation energy or thermal conductivity was compared.", "properties": {"density": {"bar": "met", "least_change_taken_as_resolved": "10%"}, "Young's modulus": {"bar": "missed, with an error in a change of 20%, against a bar of 13% and 44% for predicting no change", "least_change_taken_as_resolved": "22%"}, "refractive index": {"bar": "missed, with an error in a change of 11%, against a bar of 3.5% and 22% for predicting no change", "least_change_taken_as_resolved": "13%"}, "mean bond length": {"bar": "missed, with an error in a change of 2.7% among films, against a bar of 2% and 22% for predicting no change", "least_change_taken_as_resolved": "4%"}, "mean coordination number": {"bar": "missed, with an error in a change of 13% (15% among films), against a bar of 10% and 69% for predicting no change", "least_change_taken_as_resolved": "17%"}}, "failed": {"Tauc gap, between like materials": "an error in a change of 29%, against a bar of 9% and 24% for predicting no change"}}, "atoms_in_the_cell": {"As": 8, "S": 20, "Se": 74}, "density_g_per_cm3": 3.727, "youngs_modulus_gpa": 10.914, "mean_coordination": 2.078, "mean_bond_length_angstrom": 2.315, "formation_energy_ev_per_atom": 0.075, "static_dielectric_constant": 7.435, "refractive_index": 2.501, "tauc_gap_ev": 1.574, "bulk_modulus_gpa": 8.851, "shear_modulus_gpa": 4.216, "electronic_dielectric_constant": 6.229, "hse06_gap_between_levels_at_gamma_ev": 1.677, "failures": [], "structure_from_the_learned_potential": {"cubic_cell_side_angstrom": 14.578, "positions_angstrom": {"As": [[10.049, 14.216, 7.007], [8.708, 5.041, 7.117], [0.273, 4.121, 3.633], [5.545, 10.887, 14.297], [6.86, 3.689, 14.18], [12.164, 1.451, 8.761], [0.88, 10.165, 10.82], [6.467, 10.841, 5.514]], "S": [[13.076, 9.979, 1.148], [12.198, 0.42, 6.763], [10.248, 0.55, 3.673], [6.54, 5.826, 7.158], [5.804, 13.905, 2.367], [7.756, 4.648, 12.337], [13.783, 10.947, 9.478], [2.709, 5.735, 8.216], [6.166, 6.086, 9.148], [11.706, 1.138, 2.391], [0.396, 6.381, 3.429], [2.396, 6.753, 3.225], [9.555, 2.408, 4.514], [8.07, 11.801, 12.653], [4.977, 2.896, 10.111], [9.009, 5.454, 5.025], [11.078, 6.882, 2.456], [0.724, 13.064, 2.678], [10.457, 12.3, 8.155], [9.528, 12.422, 11.363]], "Se": [[12.646, 6.823, 13.893], [12.504, 12.549, 13.251], [4.833, 13.969, 11.259], [5.266, 4.625, 3.928], [7.557, 8.985, 10.736], [10.089, 10.64, 6.764], [1.303, 7.183, 12.597], [6.747, 8.045, 12.752], [7.028, 2.776, 9.386], [1.779, 10.556, 14.128], [7.928, 9.897, 7.254], [6.482, 13.864, 7.88], [5.629, 9.793, 1.886], [3.958, 0.921, 9.818], [1.437, 4.557, 6.933], [3.846, 2.688, 13.325], [2.916, 12.123, 3.144], [0.809, 0.789, 8.036], [2.818, 10.254, 9.406], [1.756, 13.261, 8.393], [12.055, 3.637, 7.689], [13.114, 8.264, 6.874], [9.841, 0.846, 9.074], [12.715, 11.162, 4.421], [3.512, 7.433, 7.037], [8.533, 12.643, 0.064], [9.05, 9.689, 3.388], [14.351, 3.384, 1.399], [5.813, 5.73, 0.454], [7.625, 12.779, 4.773], [2.673, 11.045, 5.102], [0.084, 0.911, 12.247], [3.529, 12.171, 14.298], [3.149, 5.981, 11.847], [13.793, 9.096, 4.825], [13.693, 13.728, 11.157], [9.946, 7.018, 8.035], [11.516, 4.662, 2.43], [3.349, 3.258, 0.964], [7.568, 1.927, 5.223], [11.455, 11.432, 0.823], [13.364, 9.087, 13.735], [7.863, 9.141, 1.445], [1.562, 1.854, 1.522], [2.974, 2.938, 6.023], [9.37, 11.984, 3.312], [5.008, 12.326, 6.753], [0.144, 7.894, 10.665], [8.748, 3.778, 1.134], [13.171, 2.734, 12.437], [4.017, 14.337, 3.474], [10.571, 7.065, 0.35], [13.93, 4.306, 10.82], [2.027, 9.217, 7.444], [2.805, 7.295, 1.14], [11.281, 11.16, 11.844], [0.142, 11.716, 7.647], [10.397, 3.133, 14.187], [8.369, 2.763, 11.361], [12.036, 4.977, 9.619], [12.593, 4.372, 4.47], [1.302, 1.35, 5.791], [4.663, 9.086, 12.968], [6.745, 13.046, 9.979], [14.27, 12.968, 4.538], [5.793, 8.252, 9.391], [2.303, 3.773, 11.955], [1.769, 9.439, 1.567], [6.725, 5.913, 2.632], [11.049, 0.952, 0.269], [5.499, 0.018, 0.195], [5.99, 2.456, 3.512], [11.072, 7.239, 6.003], [7.795, 0.302, 14.497]]}}, "structure_relaxed_by_dft": {"cubic_cell_side_angstrom": 14.668, "positions_angstrom": {"As": [[9.99, 14.377, 6.952], [8.949, 5.279, 7.595], [0.214, 4.109, 3.238], [5.511, 11.117, 14.105], [6.803, 3.695, 14.082], [12.43, 1.437, 8.182], [0.679, 10.216, 11.008], [6.537, 10.848, 5.898]], "S": [[13.167, 9.525, 1.311], [12.18, 0.087, 6.392], [9.961, 0.392, 3.424], [6.873, 6.124, 7.338], [5.821, 14.059, 2.411], [7.778, 4.696, 12.307], [13.813, 11.221, 9.629], [2.128, 5.655, 8.131], [6.213, 6.242, 9.276], [11.526, 0.989, 2.294], [0.2, 6.312, 2.71], [2.201, 6.676, 3.034], [9.371, 2.157, 4.47], [8.875, 12.052, 12.787], [4.916, 2.844, 10.04], [9.446, 5.279, 5.545], [10.959, 6.693, 2.648], [0.695, 12.796, 2.626], [10.321, 12.78, 8.553], [10.339, 13.26, 12.08]], "Se": [[12.339, 6.628, 13.984], [12.67, 12.774, 0.135], [5.222, 14.122, 11.445], [5.323, 4.728, 3.852], [7.446, 9.28, 10.844], [10.269, 11.069, 7.174], [1.335, 7.249, 12.633], [6.729, 8.257, 12.857], [6.974, 2.867, 9.313], [1.797, 10.613, 14.269], [8.208, 10.021, 7.496], [6.708, 14.056, 8.026], [5.766, 10.265, 1.684], [4.093, 0.75, 9.943], [1.467, 4.873, 6.185], [3.722, 2.784, 13.237], [3.077, 12.046, 3.181], [0.809, 0.885, 7.816], [2.729, 10.282, 9.786], [1.728, 13.478, 8.418], [12.549, 4.389, 7.721], [13.793, 8.134, 7.316], [10.022, 1.546, 8.53], [13.073, 10.657, 4.533], [3.43, 7.349, 7.55], [8.618, 12.61, 0.279], [8.868, 9.513, 3.369], [14.243, 2.993, 1.21], [5.77, 5.732, 0.355], [7.553, 12.689, 4.832], [2.75, 11.194, 5.208], [14.526, 0.947, 11.196], [3.435, 12.343, 14.397], [3.093, 6.082, 11.595], [14.279, 8.744, 5.116], [12.795, 14.557, 10.074], [10.397, 7.4, 8.492], [11.262, 4.455, 2.677], [3.181, 3.245, 0.809], [7.327, 1.784, 5.075], [11.526, 10.999, 1.164], [13.363, 8.809, 13.918], [7.878, 9.274, 1.234], [1.519, 1.672, 1.363], [2.932, 3.048, 5.759], [9.412, 11.752, 3.618], [5.179, 12.504, 7.063], [14.629, 7.923, 10.817], [8.688, 3.649, 0.985], [13.453, 2.632, 12.447], [3.972, 14.369, 3.453], [10.414, 6.994, 0.544], [13.679, 4.604, 11.221], [2.163, 9.321, 7.701], [3.059, 7.438, 1.165], [12.301, 12.312, 12.539], [0.145, 11.838, 7.785], [10.41, 3.132, 14.147], [8.31, 2.808, 11.288], [11.72, 4.517, 9.836], [12.766, 4.147, 4.411], [1.37, 1.327, 5.563], [4.553, 9.13, 13.099], [7.213, 13.376, 10.14], [14.461, 12.637, 4.524], [5.724, 8.382, 9.527], [2.232, 3.892, 11.817], [1.865, 9.489, 1.619], [6.761, 5.955, 2.468], [10.975, 0.92, 0.095], [5.575, 14.653, 0.217], [5.857, 2.505, 3.356], [11.8, 6.803, 6.801], [7.932, 0.177, 0.126]]}}, "run_times": ["melt and quench on a learned NEP in LAMMPS, and an anneal on PET-MAD-S 1.6, 6 runs (98 to 102 atoms): 983 to 1,191 s each on 4 vCPUs (AMD EPYC).", "r²SCAN+rVV10 relaxation in VASP, 6 runs (98 to 102 atoms): 874 to 10,057 s each on 16 vCPUs (AMD EPYC, Intel Xeon).", "r²SCAN response to a field in VASP, 4 runs (98 to 102 atoms): 1,195 to 3,200 s each on 16 vCPUs (AMD EPYC, Intel Xeon).", "r²SCAN+rVV10 force constants in VASP, 4 runs (98 to 102 atoms): 750 to 1,534 s each on 16 vCPUs (AMD EPYC).", "r²SCAN+rVV10 elastic constants in VASP, 6 runs (98 to 102 atoms): 1,247 to 3,764 s each on 16 vCPUs (AMD EPYC).", "HSE06 levels in VASP, 4 runs (98 to 102 atoms): 189 to 258 s each on 16 vCPUs (AMD EPYC).", "r²SCAN optical spectrum in VASP, 4 runs (98 to 102 atoms): 730 to 1,911 s each on 16 vCPUs (AMD EPYC)."]}